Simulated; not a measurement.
{"material": "amorphous SiO₂/largely crystalline HfO₂ with an oxide layer of 50% Ca and 50% Ga", "family": "dipole layers between amorphous silica and largely crystalline hafnia", "design": {"dopant": "Ca", "codopant": "Ga", "share": 50}, "added_cations_1e14_per_cm2": {"Ca": 3.63, "Ga": 3.63}, "method": "Learned potentials made this structure. NEP89 quenched the two films, and PET-MAD relaxed them, and then, with every mass set to 25 u, melted the middle of the stack at 5000 K, held it at 3200 K for 4.5 ps, cooled it to 1400 K in 9 ps and then to 100 K, and relaxed it. r²SCAN at 500 eV (PAW, Γ point, dipole correction) then relaxed it for up to 12 steps, towards 0.12 eV/Å. Atoms tagged 0 stayed where the potentials put them, and those tagged 2 moved as one body. The undoped stacks' and crystalline oxides' values were calculated beforehand in the DFT code, with the same PAW files. A threshold shift is the vacuum step of a blank, which is the same stack with a layer of HfO₂, less this stack's.", "check_against_measurements": "This method missed its check: for six elements, differences between mean shifts were 0.32 V off, where 0.25 was allowed and predicting no change gives 0.44. That supports a large change's direction, and not its size. The other quantities are unchecked. No measured shift was compared for Ca. No measured shift was compared for Ga.", "limits": "There is no silicon channel, gate metal or fixed charge, and the layer was put at the interface by hand. The potentials have no explicit long-range electrostatics. PET-MAD's energies favour large dipoles more than r²SCAN's do, so it probably exaggerates differences between layers. The slab's free faces can set its gap. The melt's height is fixed by an assumed volume for each oxide, which the added thickness mostly repeats.", "note": "This is one small glass. Its step scatters from glass to glass by 0.6 to 1.2 V, depending on the layer, so only the mean of many is a prediction. A state's shares are as the DFT code divides it among the atoms, and another division would give other shares.", "zero_of_the_shifts": "The blank only adds HfO₂ to HfO₂, which should shift nothing, yet its vacuum step lies 0.26 ± 0.05 V from that of the stack with no layer, for an unknown cause. So the zero of these shifts is unsure by about that much, and those from the blank were mostly more negative than the measured ones.", "threshold_shift_of_all_cells_V": {"mean": -0.454, "standard_error": 0.081, "cells": 127, "mean_from_the_stack_with_no_layer": -0.193}, "r2SCAN": {"vacuum_step_hafnia_less_silica_eV": -1.234, "slab_gap_eV": 4.178, "highest_filled_state_shares": {"Si": 0.0, "O": 0.95, "Hf": 0.04, "Ca": 0.0, "Ga": 0.0}, "lowest_empty_state_shares": {"Si": 0.06, "O": 0.56, "Hf": 0.07, "Ca": 0.03, "Ga": 0.28}, "threshold_shift_V": -0.544, "largest_force_left_eV_per_angstrom": 0.093, "dopants": {"Ca": {"effective_coordination_number": 4.92, "oxygen_bond_angstrom": 2.388, "share_of_its_oxygens_on_Si": 0.6, "share_of_its_oxygens_on_Hf": 0.5}, "Ga": {"effective_coordination_number": 3.93, "oxygen_bond_angstrom": 1.851, "share_of_its_oxygens_on_Si": 0.29, "share_of_its_oxygens_on_Hf": 0.64}}, "Si_O_Si_bridges": 42, "oxygens_on_one_Si": 12, "O_O_bonds": 0}, "structure_from_the_learned_potentials": {"cell_angstrom": [10.5, 10.5, 29.0], "elements": "Si O O Si O O O O O O O O O O Si O O O O Si O Si O Si O O O Si O O Si O Si Si O O O O O Si O O Si Si Si Si Si O O O O O O Si Si O O O Si Si Si Si O O O O O O Si Si O O O O O Hf O O Hf Hf O O O Hf Hf O Hf O Hf O O Hf O O O O O O O O O O Hf Hf O Hf O Hf Hf Hf O O Hf O O O O O O O O Hf O O O O O O Hf O O Hf O Hf Hf O Hf O Hf Hf Hf O O O O Ca O Ga Ga O O Ca Ca O O Ca Ga O O O Ga O", "tags": "011000001100101101111111010100100110011011101011111001101100001100000110122221121212221222111222221221211121111121112211121121211222111122212122111111111111111111", "positions_angstrom": [[5.218, 5.362, 8.189], [3.907, 9.329, 13.669], [8.263, 3.759, 9.598], [4.324, 3.213, 6.3], [1.137, 1.319, 6.116], [6.629, 0.207, 6.318], [0.399, 10.289, 8.27], [4.559, 6.758, 7.63], [1.416, 2.483, 10.732], [2.919, 0.948, 12.292], [2.836, 3.386, 5.658], [2.194, 7.564, 6.846], [0.8, 8.68, 10.383], [7.838, 1.337, 8.435], [0.872, 3.037, 9.324], [0.343, 4.514, 9.724], [4.456, 1.588, 6.429], [8.833, 8.899, 9.738], [4.595, 5.932, 11.96], [9.095, 0.908, 12.519], [5.573, 5.448, 9.729], [4.11, 10.139, 9.559], [3.854, 3.219, 11.04], [9.757, 1.928, 15.132], [0.028, 6.51, 5.697], [7.897, 0.224, 13.293], [10.154, 7.907, 7.851], [0.166, 8.839, 11.901], [5.563, 3.87, 5.424], [4.366, 4.037, 7.722], [2.873, 1.905, 10.969], [4.326, 9.26, 6.477], [7.028, 4.199, 6.126], [9.338, 4.961, 9.301], [8.936, 6.283, 10.08], [3.38, 8.829, 8.842], [7.637, 2.713, 6.334], [4.693, 9.936, 11.112], [5.175, 1.075, 13.441], [1.472, 2.885, 6.394], [2.264, 5.056, 12.192], [6.828, 7.365, 11.067], [4.218, 10.498, 12.596], [0.607, 7.782, 6.528], [3.789, 4.446, 12.161], [0.201, 0.11, 6.648], [8.396, 7.65, 10.731], [6.926, 4.811, 12.026], [10.352, 10.41, 12.174], [9.293, 7.966, 12.063], [3.47, 1.32, 15.684], [1.792, 2.91, 7.986], [9.182, 0.542, 6.337], [6.092, 5.879, 11.214], [8.615, 2.166, 9.577], [9.522, 5.233, 7.747], [0.122, 3.034, 15.925], [3.134, 0.916, 9.717], [10.381, 8.952, 9.083], [7.81, 1.194, 6.834], [5.103, 0.162, 6.87], [3.623, 8.076, 7.416], [10.108, 2.106, 8.995], [8.482, 1.613, 11.118], [5.194, 0.178, 8.478], [0.514, 9.245, 5.813], [6.644, 5.122, 7.421], [0.252, 3.848, 5.921], [9.777, 5.136, 6.16], [4.979, 1.157, 15.116], [1.295, 8.228, 12.878], [8.309, 4.967, 5.438], [10.492, 1.838, 19.047], [5.48, 8.434, 21.752], [5.481, 5.714, 21.567], [1.984, 6.969, 23.149], [1.982, 5.715, 21.567], [5.844, 9.397, 18.167], [8.824, 5.774, 19.434], [5.478, 1.714, 23.14], [7.372, 9.831, 20.025], [3.728, 0.42, 23.505], [4.116, 1.51, 18.682], [7.229, 9.551, 22.037], [0.23, 4.306, 22.055], [1.978, 3.189, 21.758], [2.27, 6.609, 16.329], [7.227, 2.861, 23.575], [8.977, 1.714, 23.143], [8.98, 3.192, 21.762], [8.846, 4.248, 17.945], [3.875, 3.001, 17.122], [7.279, 1.603, 18.706], [7.229, 8.115, 23.571], [1.974, 0.465, 21.554], [8.984, 5.72, 21.573], [8.977, 0.467, 21.554], [1.982, 8.436, 21.751], [0.277, 4.558, 19.888], [0.228, 2.86, 23.576], [5.478, 0.463, 21.553], [5.514, 3.831, 18.069], [3.73, 4.304, 22.047], [2.022, 0.829, 19.194], [2.086, 2.563, 18.0], [5.435, 5.462, 19.451], [3.732, 8.117, 23.57], [1.969, 5.895, 19.528], [7.241, 3.247, 17.116], [0.302, 3.542, 17.864], [10.438, 7.093, 19.376], [3.567, 4.515, 19.859], [5.481, 6.967, 23.15], [6.274, 7.518, 15.099], [3.718, 9.807, 19.826], [1.671, 10.125, 17.723], [7.227, 0.419, 23.51], [3.733, 5.672, 23.522], [5.453, 6.701, 17.78], [8.934, 9.662, 17.942], [6.988, 4.857, 15.92], [3.731, 9.552, 22.033], [7.216, 4.509, 19.993], [2.183, 7.536, 18.267], [7.231, 5.672, 23.527], [7.207, 7.005, 19.779], [8.981, 8.438, 21.759], [0.262, 9.878, 19.871], [9.014, 0.576, 19.442], [5.48, 3.188, 21.756], [0.238, 5.673, 23.53], [1.977, 1.714, 23.142], [8.349, 7.168, 17.516], [5.641, 0.517, 19.412], [4.122, 8.285, 18.44], [3.935, 6.936, 19.841], [0.232, 9.554, 22.035], [0.225, 0.419, 23.51], [8.983, 6.97, 23.156], [0.26, 8.581, 18.062], [7.23, 4.306, 22.052], [0.71, 7.908, 16.18], [3.728, 2.861, 23.571], [0.235, 8.116, 23.569], [5.765, 10.319, 15.598], [6.722, 2.867, 12.948], [1.301, 5.273, 17.626], [4.922, 8.724, 15.134], [7.456, 8.461, 18.669], [3.619, 8.31, 16.388], [3.011, 6.615, 14.474], [5.021, 5.415, 14.737], [1.838, 10.031, 15.387], [3.497, 4.812, 16.395], [4.518, 3.788, 13.421], [8.101, 10.013, 15.401], [6.916, 6.56, 16.556], [10.276, 0.405, 15.282], [5.632, 2.48, 15.821], [8.254, 1.961, 15.841], [2.221, 6.7, 12.891], [9.561, 2.193, 13.483]]}, "structure_after_r2SCAN": {"cell_angstrom": [10.5, 10.5, 29.0], "elements": "Si O O Si O O O O O O O O O O Si O O O O Si O Si O Si O O O Si O O Si O Si Si O O O O O Si O O Si Si Si Si Si O O O O O O Si Si O O O Si Si Si Si O O O O O O Si Si O O O O O Hf O O Hf Hf O O O Hf Hf O Hf O Hf O O Hf O O O O O O O O O O Hf Hf O Hf O Hf Hf Hf O O Hf O O O O O O O O Hf O O O O O O Hf O O Hf O Hf Hf O Hf O Hf Hf Hf O O O O Ca O Ga Ga O O Ca Ca O O Ca Ga O O O Ga O", "tags": "011000001100101101111111010100100110011011101011111001101100001100000110122221121212221222111222221221211121111121112211121121211222111122212122111111111111111111", "positions_angstrom": [[5.218, 5.362, 8.189], [4.068, 9.362, 13.593], [8.271, 3.772, 9.606], [4.324, 3.213, 6.3], [1.137, 1.319, 6.116], [6.629, 0.207, 6.318], [0.399, 10.289, 8.27], [4.559, 6.758, 7.63], [1.382, 2.418, 10.722], [3.015, 0.95, 12.267], [2.836, 3.386, 5.658], [2.194, 7.564, 6.846], [0.844, 8.591, 10.32], [7.838, 1.337, 8.435], [0.875, 3.034, 9.321], [0.357, 4.512, 9.734], [4.456, 1.588, 6.429], [8.852, 8.907, 9.764], [4.583, 5.91, 11.898], [9.268, 0.917, 12.426], [5.628, 5.464, 9.716], [4.107, 10.132, 9.531], [3.82, 3.21, 10.937], [10.092, 1.904, 14.954], [0.028, 6.51, 5.697], [8.093, 0.273, 13.259], [10.154, 7.907, 7.851], [0.267, 8.798, 11.849], [5.563, 3.87, 5.424], [4.366, 4.037, 7.722], [2.865, 1.882, 10.933], [4.326, 9.26, 6.477], [7.028, 4.199, 6.126], [9.354, 4.966, 9.305], [8.943, 6.285, 10.083], [3.38, 8.829, 8.842], [7.637, 2.713, 6.334], [4.75, 9.918, 11.034], [5.378, 1.064, 13.258], [1.472, 2.885, 6.394], [2.277, 5.005, 12.168], [6.864, 7.377, 11.109], [4.342, 10.52, 12.504], [0.607, 7.782, 6.528], [3.795, 4.387, 12.104], [0.201, 0.11, 6.648], [8.433, 7.653, 10.762], [6.918, 4.858, 12.088], [10.481, 10.382, 12.038], [9.384, 7.946, 12.065], [3.775, 1.312, 15.529], [1.792, 2.91, 7.986], [9.182, 0.542, 6.337], [6.109, 5.895, 11.21], [8.635, 2.182, 9.542], [9.522, 5.233, 7.747], [0.493, 3.0, 15.71], [3.098, 0.876, 9.693], [10.381, 8.952, 9.083], [7.81, 1.194, 6.834], [5.103, 0.162, 6.87], [3.623, 8.076, 7.416], [10.106, 2.146, 8.911], [8.572, 1.618, 11.072], [5.194, 0.178, 8.478], [0.514, 9.245, 5.813], [6.644, 5.122, 7.421], [0.252, 3.848, 5.921], [9.777, 5.136, 6.16], [5.264, 1.128, 14.936], [1.436, 8.212, 12.795], [8.309, 4.967, 5.438], [10.841, 1.795, 18.806], [5.835, 8.394, 21.51], [5.836, 5.675, 21.326], [2.338, 6.929, 22.908], [2.337, 5.676, 21.326], [6.192, 9.363, 17.929], [9.171, 5.744, 19.2], [5.833, 1.674, 22.899], [7.724, 9.787, 19.783], [4.083, 0.381, 23.264], [4.482, 1.469, 18.426], [7.584, 9.511, 21.796], [0.585, 4.266, 21.814], [2.332, 3.149, 21.517], [2.598, 6.584, 16.14], [7.581, 2.821, 23.334], [9.332, 1.674, 22.902], [9.334, 3.152, 21.521], [9.192, 4.242, 17.695], [4.21, 2.998, 16.904], [7.632, 1.566, 18.477], [7.584, 8.075, 23.33], [2.328, 0.425, 21.313], [9.338, 5.68, 21.332], [9.331, 0.427, 21.313], [2.336, 8.396, 21.51], [0.621, 4.514, 19.655], [0.582, 2.82, 23.335], [5.833, 0.423, 21.312], [5.859, 3.799, 17.842], [4.084, 4.264, 21.806], [2.389, 0.804, 18.961], [2.448, 2.57, 17.821], [5.788, 5.435, 19.211], [4.086, 8.077, 23.329], [2.33, 5.839, 19.297], [7.589, 3.239, 16.912], [0.645, 3.503, 17.651], [10.764, 7.059, 19.139], [3.918, 4.469, 19.614], [5.835, 6.927, 22.909], [6.54, 7.48, 14.85], [4.075, 9.781, 19.596], [2.038, 10.103, 17.502], [7.581, 0.379, 23.269], [4.088, 5.632, 23.281], [5.803, 6.674, 17.552], [9.29, 9.635, 17.703], [7.295, 4.816, 15.661], [4.085, 9.512, 21.792], [7.57, 4.469, 19.744], [2.522, 7.504, 18.08], [7.586, 5.632, 23.286], [7.562, 6.973, 19.545], [9.336, 8.398, 21.518], [0.61, 9.84, 19.638], [9.368, 0.539, 19.212], [5.835, 3.148, 21.514], [0.593, 5.633, 23.289], [2.331, 1.674, 22.901], [8.654, 7.154, 17.243], [5.998, 0.487, 19.172], [4.466, 8.252, 18.233], [4.288, 6.894, 19.622], [0.586, 9.514, 21.794], [0.58, 0.379, 23.269], [9.338, 6.931, 22.914], [0.618, 8.558, 17.857], [7.584, 4.266, 21.811], [1.045, 7.886, 15.983], [4.082, 2.821, 23.33], [0.589, 8.077, 23.328], [6.052, 10.291, 15.401], [6.931, 2.867, 12.978], [1.634, 5.237, 17.404], [5.21, 8.701, 14.941], [7.795, 8.421, 18.422], [3.943, 8.279, 16.209], [3.292, 6.64, 14.28], [5.315, 5.424, 14.45], [2.143, 9.986, 15.17], [3.858, 4.825, 16.201], [4.566, 3.725, 13.326], [8.404, 10.017, 15.329], [7.233, 6.522, 16.288], [10.589, 0.374, 15.081], [5.983, 2.455, 15.555], [8.612, 1.937, 15.702], [2.39, 6.693, 12.761], [9.828, 2.198, 13.328]]}, "run_times": ["melt and quench of 2 cells with the learned potential PET-MAD, 64 runs (162 atoms): 1,924 to 5,153 s each on 4 vCPUs (AMD EPYC, Intel Xeon).", "r²SCAN relaxation, 127 runs (162 atoms): 104 to 951 s each on 16 vCPUs (AMD EPYC, Intel Xeon).", "HSE06 single point, 4 runs (162 atoms): 453 to 1,264 s each on 16 vCPUs (AMD EPYC, Intel Xeon)."]}